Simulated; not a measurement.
{"title": "SiH₂(g) + H* → SiH₃*, at a surface Ge atom on H-covered Ge(111)", "sort": "insertion in a surface bond", "process": "epitaxy on Ge from the vapour, or its doping, pretreatment or contamination", "equation": "SiH₂(g) + H* → SiH₃*", "surface": "H-covered Ge(111): unreconstructed. Each dangling bond bears H. The site is a surface Ge atom. In the equation, * marks a group on the surface.", "molecules": ["silylene"], "series": [{"series": "insertion in a surface bond, as the crystal changes (reaction: SiH₂(g) + H* → SiH₃*; face: (111); cover of the other sites: H)", "what_changes": "the crystal", "here": "Ge, at a surface Ge atom"}, {"series": "insertion in a surface bond, as the face changes (reaction: SiH₂(g) + H* → SiH₃*; crystal: Ge; cover of the other sites: H; at a surface Ge atom)", "what_changes": "the face", "here": "(111)"}, {"series": "insertion in a surface bond, as the reaction changes (crystal: Ge; face: (111); cover of the other sites: H; at a surface Ge atom)", "what_changes": "the reaction", "here": "SiH₂(g) + H* → SiH₃*"}], "method": {"slab": "The slab has 8 atomic layers, and was built at the bulk's r²SCAN+rVV10 lattice constants. Its lowest two layers are held, as is the underside's ending of H. The top's reconstruction and cover were chosen, and weren't tested against others. For this record DFT relaxed all but the 27 held atoms of the slab's 90 (Ge₇₂H₁₈), in a periodic cell of 12.00 by 12.00 Å at 120° (1.25 nm²) that is 30 Å high.", "dft": "Plane-wave PAW DFT in our DFT code, with a cutoff of 510 eV (around which the plane waves fade out), a 2×2 mesh of k-points shifted from Γ by 0.5 and 0.5 of a step, Gaussian smearing of 0.02 eV and a dipole correction. Each gas is one molecule in a box, at the same cutoff. Structures were converged on r²SCAN+rVV10's own forces, to 0.03 eV/Å unless a doubt says otherwise, by our optimiser, in which a learned potential only chooses the next point. Each energy is then a single point with a search for lower electronic states, magnetic ones included. The values in HSE06-D3(BJ), rev-vdW-DF2, RPBE and ωB97M-V are such single points on r²SCAN+rVV10's structures, and not those methods' own minima or saddles. RPBE has no dispersion term, so can put a state that dispersion binds, as it does a large adsorbed molecule, far too high.", "search": "Paths were searched with the potential PET-MAD (PET-MAD-S 1.6, learned from r²SCAN without spin), with D3(BJ) added. From 1 choice of reacting atoms it relaxed 240 poses with the bonds half made, tried to climb from 43 of them to saddles, and drove the bonds from 30 other starts, and found 8 paths, repeats included. One of the lowest paths was then tried in DFT. A lower path, or another reaction altogether, may exist. Any barrier between the gas and the path's start wasn't searched for in DFT.", "clusters": "A value “on a cluster” is the slab's in ωB97M-V, plus the named method's less ωB97M-V's on H12Ge4Si, which is cut from each structure around the reacting atoms, with H on its 9 cut bonds. A gas is its own cluster. Those runs are our DFT code's, all-electron and scalar-relativistic, with the functionals in x2c-TZVPPall with added diffuse functions, and with no counterpoise correction. CCSD(T) is on restricted Hartree–Fock orbitals, with a frozen core and frozen natural orbitals, in x2c-TZVPPall, and MP2 adds the step to x2c-QZVPPall with diffuse functions, without extrapolating. Whatever the cluster leaves out, such as most of a molecule's binding by dispersion, stays the hybrid's. As a test of the cut, the change from r²SCAN+rVV10 to ωB97M-V in the reaction energy differs by 0.05 eV between cluster and slab, or 2% of that value.", "zero_point_terms": "They are harmonic, from the vibrations of 8 atoms at and around the reacting bonds, with all the others held. Each is for r²SCAN+rVV10's own states, and needn't suit a method whose value is between others.", "warnings": "The optimiser's points go through the program's interface for dynamics, which can warn of a trajectory's energy whenever the search jumps to an unrelated structure. A real change of electronic state at a given structure shows against its single point, and is then listed as a doubt."}, "known_errors": ["This sort of step hasn't been checked against measurements. Where 17 of our saddles' energies from the gas were set against experiments, mostly for small molecules on silicon and metals, r²SCAN+rVV10 was off by 0.38 eV on average (70% of their mean size), and too low in 16. On the same structures the error was 0.30 eV (55%) in rev-vdW-DF2, 0.28 eV (51%) in RPBE.", "In 94 random steps of this kind, a second search with two to four times the tries found a path more than 0.1 eV lower, or one with no barrier, in 6, where barriers averaged 1.0 eV. Six slower ones hadn't ended, and neither search can find a mechanism that wasn't among its routes.", "On our structures, mostly of non-metals, VASP's single points repeated 133 of r²SCAN+rVV10's barriers to 0.008 eV on average (1% of their mean size), and 159 reaction energies to 0.012 eV (1%). A finer k-mesh moved such values by under 0.01 eV on average (under 1%), and by 0.17 eV at most.", "Energies are electronic ones, extrapolated to no smearing, with no zero-point, thermal or entropy terms and no spin–orbit coupling. They hold for this slab and coverage, and the slab's size wasn't varied for this case."], "doubts": ["Some of these results are doubtful; see the notes after them."], "reacting_bonds": {"site_and_mechanism": "the Si atom enters the Ge–H bond", "bonds_to_form": ["Si91–Ge5", "Si91–H89"], "bonds_to_break": ["Ge5–H89"]}, "outcome": "No barrier was found along this path. DFT followed it downhill to the reacted state. It starts 0.16 eV below the reactants apart, with the gas's nearest atom 3.0 Å from one of the surface's.", "values": [{"quantity": "barrier from the path's start to its end", "definition": "No saddle was found, in r²SCAN+rVV10. The other methods didn't test that.", "eV": {"r²SCAN+rVV10": 0.0}}, {"quantity": "reaction energy", "definition": "The energy of the path's end less that of the reactants apart. It's negative where the step releases energy. The product is the minimum in which this path ends, and may not be the lowest.", "eV": {"r²SCAN+rVV10": -3.11, "CCSD(T) on a cluster": -2.89, "HSE06-D3(BJ)": -3.17, "rev-vdW-DF2": -2.88, "RPBE": -2.57, "ωB97M-V": -2.83}, "agreement": "The slab's 4 methods with dispersion agree on the sign, and span 0.34 eV, or 11% of r²SCAN+rVV10's value. RPBE, without dispersion, has the same sign as r²SCAN+rVV10.", "zero_point_term_to_add_eV": {"r²SCAN+rVV10": 0.16}}], "states": {"about": "All of these are r²SCAN+rVV10's, unless a key names another method. An atom's number is its place in the cell, and a bonded neighbour is any atom within about 1.3 times the sum of the covalent radii, which at a saddle can be a mere contact. Energies count from the surface before the step, with any arriving gas far away. Stiff vibrations are the harmonic ones above 1300 cm⁻¹, of the atoms around the reacting bonds alone. Bader's charges are left out where their basins were doubtful, and on a slab with covalent bonds between like atoms, where their signs can mislead. Löwdin's are on another scale, and are too positive by the electrons that their orbitals miss, as their mean shows. A slab's gap and edges are those of the whole thin slab at its k-points, surface states and underside included, so they aren't the material's own. Those points omit Γ, so they can overstate even the slab's gap, and serve only to compare states. Where a molecule has no bound empty level, its LUMO is a state of its box. The dipole is the whole cell's, and is positive where its positive end is on top.", "in_order": [{"state": "the surface before the step", "is": "a minimum", "lengths_Å": {"Ge5–H89": 1.54}, "stiff_vibrations_per_cm": [2036], "bonded_neighbours_Å": {"Ge5": "H89 1.54, Ge14 2.44, Ge18 2.44, Ge17 2.44", "H89": "Ge5 1.54"}, "loewdin_charges_e": {"Ge5": 0.1, "H89": -0.02, "mean of all atoms": 0.03}, "gap_eV": {"r²SCAN+rVV10": 1.32, "HSE06-D3(BJ)": 1.65}, "band_edges_from_the_vacuum_eV": {"r²SCAN+rVV10": {"highest_filled": -4.62, "lowest_empty": -3.3}, "HSE06-D3(BJ)": {"highest_filled": -4.78, "lowest_empty": -3.13}}, "dipole_e_Å": 0.01}, {"state": "the arriving gas", "is": "a molecule of SiH₂", "stiff_vibrations_per_cm": [2040, 2044], "bonded_neighbours_Å": {"Si91": "H93 1.52, H92 1.52"}, "loewdin_charges_e": {"Si91": 0.29, "mean of all atoms": 0.05}, "homo_lumo_gap_eV": {"r²SCAN+rVV10": 2.58, "HSE06-D3(BJ)": 3.01}}, {"state": "the path's start", "is": "no minimum, but the point from which DFT's free relaxation began, as the potential's search placed it", "energy_eV": -0.16, "lengths_Å": {"Si91–Ge5": 4.39, "Si91–H89": 3.02, "Ge5–H89": 1.56}}, {"state": "the path's end", "is": "a minimum", "energy_eV": -3.11, "lengths_Å": {"Si91–Ge5": 2.38, "Si91–H89": 1.49, "Ge5–H89": 3.23}, "stiff_vibrations_per_cm": [2199, 2209, 2210], "bonded_neighbours_Å": {"Ge5": "Si91 2.38, Ge14 2.44, Ge17 2.45, Ge18 2.45", "H89": "Si91 1.49", "Si91": "H89 1.49, H93 1.49, H92 1.49, Ge5 2.38"}, "loewdin_charges_e": {"Ge5": -0.02, "H89": -0.06, "Si91": 0.42, "mean of all atoms": 0.03}, "gap_eV": {"r²SCAN+rVV10": 1.32, "HSE06-D3(BJ)": 1.65}, "dipole_e_Å": 0.02}]}, "structures": {"about": "Positions in Å of the reacting groups and the atoms that hold them, with the vacuum along +z. The slab is periodic in its plane, so two bonded atoms may be printed a cell apart. The minima and saddles are r²SCAN+rVV10's.", "the path's start": "Ge5 2.04 5.75 18.11; Ge14 2.02 3.44 17.32; Ge17 0.03 6.91 17.33; Ge18 4.03 6.91 17.33; H89 2.06 5.72 19.67; Si91 3.61 4.80 22.09; H92 2.79 3.55 22.38; H93 2.92 5.54 23.23", "the path's end": "Ge5 2.01 5.77 18.13; Ge14 2.01 3.46 17.32; Ge17 0.01 6.92 17.31; Ge18 4.00 6.92 17.31; H89 0.88 5.10 21.09; Si91 2.05 5.82 20.51; H92 3.30 5.16 21.00; H93 2.03 7.23 20.97"}, "notes_on_the_results": {"doubts": ["The single point of the arriving gas has a force of 0.24 eV/Å, where the run that made its structure had 0.01."]}, "run_times": ["relaxations with the learned potential PET-MAD and D3(BJ) (90 atoms): 14 s on 8 vCPUs (Intel Xeon).", "search for the step's paths with the learned potential PET-MAD and D3(BJ), 2 runs (93 atoms): 1,034 to 4,046 s each on 16 vCPUs (AMD EPYC).", "r²SCAN+rVV10 relaxation in our DFT code, with the learned potential PET-MAD choosing the steps, 2 runs (90 to 93 atoms): 57 to 264 s each on 16 vCPUs (AMD EPYC, Intel Xeon).", "r²SCAN+rVV10 single point in our DFT code, with a search for lower electronic states, 4 runs (90 to 93 atoms): 137 to 1,550 s each on 16 vCPUs (AMD EPYC, Intel Xeon).", "r²SCAN+rVV10 relaxation of a molecule in our DFT code, with the learned potential PET-MAD choosing the steps (3 atoms): 16 s on 8 vCPUs (AMD EPYC).", "r²SCAN+rVV10 single point of a molecule in our DFT code, with a search for lower electronic states (3 atoms): 55 s on 8 vCPUs (AMD EPYC).", "r²SCAN+rVV10 search for saddles and their ends in our DFT code, with the learned potential PET-MAD choosing the steps, 2 runs (93 atoms): 1,578 to 4,879 s each on 16 vCPUs (AMD EPYC, Intel Xeon).", "search for the lowest product with the learned potential PET-MAD and D3(BJ) (93 atoms): 206 s on 16 vCPUs (AMD EPYC).", "rev-vdW-DF2 single point of a molecule in our DFT code, with a search for lower electronic states (3 atoms): 14 s on 8 vCPUs (AMD EPYC).", "RPBE single point of a molecule in our DFT code, with a search for lower electronic states (3 atoms): 8 s on 8 vCPUs (AMD EPYC).", "HSE06-D3(BJ) single point of a molecule in our DFT code, with a search for lower electronic states (3 atoms): 20 s on 8 vCPUs (AMD EPYC).", "ωB97M-V single point of a molecule in our DFT code, with a search for lower electronic states (3 atoms): 45 s on 8 vCPUs (AMD EPYC).", "rev-vdW-DF2 single point in our DFT code, with a search for lower electronic states, 3 runs (90 to 93 atoms): 99 to 658 s each on 16 vCPUs (AMD EPYC, Intel Xeon).", "RPBE single point in our DFT code, with a search for lower electronic states, 3 runs (90 to 93 atoms): 69 to 310 s each on 16 vCPUs (AMD EPYC, Intel Xeon).", "HSE06-D3(BJ) single point in our DFT code, with a search for lower electronic states (90 atoms): 29 s on one H200.", "ωB97M-V single point in our DFT code, with a search for lower electronic states, 2 runs (90 to 93 atoms): 3,566 to 8,975 s each on 16 vCPUs (AMD EPYC, Intel Xeon).", "HSE06-D3(BJ) single point in our DFT code, with a search for lower electronic states (93 atoms): 1,198 s on 16 vCPUs (Intel Xeon).", "r²SCAN+rVV10 force constants by finite differences in our DFT code, 3 runs (90 to 93 atoms): 369 to 2,502 s each on 16 vCPUs (AMD EPYC, Intel Xeon).", "r²SCAN+rVV10 force constants by finite differences in our DFT code (3 atoms): 43 s on 8 vCPUs (AMD EPYC).", "HSE06-D3(BJ) single point in our DFT code, with a search for lower electronic states (93 atoms): 26 s on one H100.", "ωB97M-V single point in our DFT code, with a search for lower electronic states (93 atoms): 73 s on one H100.", "single points of a molecule or a capped cluster in HSE06-D3(BJ), ωB97M-V, r²SCAN+rVV10, in a triple-zeta basis, in our DFT code, 3 runs (3 to 17 atoms): 4 to 31 s each on 8 vCPUs (AMD EPYC, Intel Xeon).", "CCSD(T) of a molecule or a capped cluster in a triple-zeta basis, with MP2 in a quadruple-zeta one, in our DFT code, 2 runs (14 to 17 atoms): 30 to 90 s each on 16 vCPUs (AMD EPYC, Intel Xeon).", "CCSD(T) of a molecule or a capped cluster in a triple-zeta basis, with MP2 in a quadruple-zeta one, in our DFT code (3 atoms): 5 s on 8 vCPUs (AMD EPYC)."]}